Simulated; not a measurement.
{"film": "amorphous In–Zn oxide (In:Zn = 2:1)", "defect": "one added F", "series": "Added F atoms in amorphous In–Zn oxide (In:Zn = 2:1), from site to site", "method": "Plane-wave PAW DFT in our DFT code, at the one k-point (¼, ¼, ¼) and at the film's own fixed lattice. r²SCAN found the structures, with the middle of a smooth cutoff at 330 eV in the searches and then at 540 eV. HSE06, DD-PBE0 and HISS are single points at those structures, at 510 eV. DD-PBE0 has 1/ε∞ = 0.246 of exact exchange, by the film's calculated ε∞, and HISS is a double range-separated hybrid. An even number of electrons was relaxed without spin, and then tested for a lower magnetic state in r²SCAN, but not in the hybrids. \"HSE06, relaxed\" is no single point, but has each structure converged again in HSE06. At each charge DFT relaxed starting structures about the site. Where a first round of those gave a form of the wanted sort, with an even number of electrons, a learned potential proposed more. The lowest form of that sort was taken, which needn't be the lowest in the cell. Where hops were searched, it then settled, step by step, into any lower minimum that it reaches with its charge kept, either over less than 0.2 eV or, if that minimum is no hop away, by a way no higher than its lowest hop. The film wasn't annealed about it. Only the ion F⁻ was searched, between the film's atoms or in the place of an O that it pushes out. The first starts lay within about 3.5 Å of the chosen O, and were followed wherever they relaxed to. A formation energy has the Fermi level at the same method's conduction edge, counts F from ½F₂ at rest, and has Kumagai and Oba's correction for a charge's images. The edges are from a 2×2×2 mesh through Γ. Electrons that spread over more than a quarter of the atoms are the band's, and give no value. Atoms' charges and spins, lengths and harmonic wavenumbers are r²SCAN's, the last with all but the defect's own atoms held. A free energy adds the ideal gases, those atoms' modes and an O₂'s spin states, less the chosen O's three modes for each O of the film that those atoms include or replace, and no other change in the film's vibrations or edges. To see whether the glass itself had relaxed, each of r²SCAN's forms was undone and relaxed, which can miss a gain. A form one hop away wasn't, and may include one. It's the end of a hop that was recorded, and others may end lower. In, Ga and Zn count as bonded to O, F or N within 2.65, 2.35 and 2.5 Å, and to Cl within 0.35 more. Two anions are bonded within 2.1 Å, or 2.3 with Cl. A metal's count of O leaves out an added O₂. Its bond to O is broken or made if it passes that length by 0.15 Å on both sides. Coordinates are in Å from the middle of the defect's anions, or from the O that has most of a lone hole, as are a form's distances to the chosen site and to other forms. The film's change leaves out any atom that is added or taken out, with its bonds.", "film's_making": "The film is modelled by 8 cubic, periodic and stoichiometric cells of 168 atoms, with no surface and no hydrogen of their own. A learned potential cooled each from a melt, at 30 K/ps from 1,900 to 700 K, at no pressure. Most compositions were cooled more slowly, but those like this one then tend to crystallise. r²SCAN relaxed the cells to zero pressure, though a cube keeps a shear stress of about 1 GPa, and aged them: it put a vacancy (neutral, and +2) or a proton at each O, or a hydride beside each metal atom, relaxed, undid that and relaxed again, and kept any form that was over 0.04 eV lower with no O–O or metal–metal bond. A wider search can still find lower ones. A sputtered or ALD film isn't made so, and its structure may differ.", "known_errors": "At 30 sites of ten such defects in three compositions, r²SCAN's search was repeated with up to twice the starts and other random shakes. Of their 55 forms, 51 kept their energy within 0.05 eV. The other four differed by 0.3 to 0.5 eV (20 to 35% of r²SCAN's mean gap), two each way, so a search can miss a lower form. In cells four times as large, relaxed again in r²SCAN at the lower cutoff and with no new search, 55 formation energies moved by 0.13 eV, and 39 levels by 0.12 (root mean squares; both about 9% of that gap). Those of charged added O, of two holes and of two trapped electrons moved by up to 0.5. At the same structures, 16 r²SCAN levels differed in VASP by 0.04 eV, and 47 formation energies by 0.08 (root mean squares; 3 and 6% of that gap).", "lab_check": "No energy or level of this defect in an amorphous film was compared with a measurement, so those and their trends with composition are unchecked. In crystals, the enthalpies of making ZnF₂ and GaF₃ from their metals' oxides and F₂, with O₂ given off, were compared with measured ones, at 298 K and with r²SCAN's harmonic modes. HSE06's were 2.5% off (0.05 eV for each F; a root mean square), within our bar of 0.2 eV, r²SCAN's and DD-PBE0's 3%, and HISS's 6%. HSE06's gap of amorphous InGaZnO₄ is 21% under measured ones, and DD-PBE0's and HISS's are 8 to 9% over.", "cell": {"atoms": "In48 Zn24 O96", "side_Å": 13.01, "film's_density_g/cm³": 6.48}, "site": "cell 6, site 158, an O that was chosen at random, apart from its cell's others", "cell's_gap_eV": {"r²SCAN": 0.78, "HSE06": 1.84, "DD-PBE0": 2.48, "HISS": 2.74, "HSE06, relaxed": 1.9}, "calculated_static_permittivity_in_the_correction": 14.2, "charges": [{"charge": "−1", "starting_structures": "45", "it_is": "a fluoride ion", "its_anions": [{"atom": "F", "its_metals_(and_how_many_O_each_has)": "In at 2.17 Å (5 O), In at 2.24 Å (5 O)", "Bader_charge_e": -0.8}], "from_the_chosen_site_Å": 2.52, "film's_change": {"furthest_move": "O by 0.64 Å", "move_over_0.5_Å": "1 O", "bonds_made": "1 Zn–O"}, "atoms_within_3.5_Å_xyz": "F 0.00 0.00 0.00; In -1.16 -1.49 1.09; In 0.32 -1.34 -1.76; O 1.36 0.42 -2.26; O 1.64 -2.11 -0.25; O -1.47 -2.06 -0.92; O -0.29 0.05 2.70; O -2.61 0.18 0.89; In 2.03 2.01 -0.87; O 1.43 2.42 1.10; O 0.08 2.84 -1.36; In 1.46 1.18 2.69; Zn -3.09 1.30 -0.70; Zn -0.16 3.41 0.47", "its_own_atoms'_wavenumbers_cm⁻¹": [340, 307, 173], "formation_energy_eV": {"r²SCAN": -2.4, "HSE06": -2.37, "DD-PBE0": -2.66, "HISS": -3.06, "HSE06, relaxed": -2.4}, "of_which_the_images'_correction_in_r²SCAN_eV": 0.09, "to_add_for_a_free_energy_eV": {"against": "1 bar of F₂", "100 °C": 0.32, "250 °C": 0.44}}], "note_on_the_runs": "A run of rough relaxations has up to four, with the time of all and the steps of the longest.", "run_times": ["rough r²SCAN relaxations of a search, in our DFT code, 14 runs (168 to 169 atoms): 49 to 1,194 s each on 4 vCPUs (AMD EPYC, Intel Xeon).", "relaxations with a learned potential, and not DFT (169 atoms): 6 s on one shared H100.", "r²SCAN relaxation and single point, in our DFT code, 2 runs (168 to 169 atoms): 157 to 266 s each on 8 vCPUs (AMD EPYC, AMD EPYC 9755).", "single points in HSE06, DD-PBE0, HISS, with the search for lower states, in our DFT code (169 atoms): 49 s on one H100.", "HSE06 relaxation and single point, in our DFT code (169 atoms): 27 s on one H100.", "r²SCAN force constants by finite differences, in our DFT code, 2 runs (168 to 169 atoms): 307 to 367 s each on 8 vCPUs (AMD EPYC 9755, Intel Xeon).", "the molecule F₂ in each method, with its modes, in our DFT code (2 atoms): 208 s on 8 vCPUs (AMD EPYC 9755).", "single points in HSE06, DD-PBE0, HISS, with the search for lower states, in our DFT code (168 atoms): 42 s on one H200.", "HSE06 relaxation and single point, in our DFT code (168 atoms): 20 s on one H200.", "single points in r²SCAN, HSE06, DD-PBE0, HISS, with the search for lower states, in our DFT code (168 atoms): 130 s on one H200.", "single points in HSE06, with the search for lower states, in our DFT code (168 atoms): 42 s on one H100."]}